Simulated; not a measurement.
{"formula": "TaCoB", "space_group": "P2_1/m", "property": "relaxed structure and formation energy", "method": {"name": "r²SCAN", "program": "dft", "known_error": "On magnetic metals in our tests, it missed measured formation enthalpies by 0.08 eV per atom and volumes by 2% on average. Its competing phases and elements may have used any of our builds. Put on one zero, their energies agreed within 0.13 meV per atom in nine of ten, but about one magnetic run in fifty ended in another state."}, "notes": ["A learned potential took the relaxation's first steps, and DFT finished it. No distortion of lower symmetry was looked for, except any that an order of spins or orbitals brings, so the crystal may be unstable against one.", "The values with spin–orbit coupling rest on a further run, with no atom moved and the spins started along c. All the others leave it out.", "The hull is built from a list of measured and predicted phases of these elements, in the same method. Most of those were relaxed by a learned potential and then loosely by DFT, which in a few left the potential's cell as it was.", "In our tests the cohesive energies of 22 transition metals missed by 0.4 eV per atom on average, and a compound carries its elements' errors in proportion.", "The states at the Fermi level are averaged over about 0.1 eV.", "A label such as Ta1 counts that element's sites, in the structure's order.", "The formation energy is relative to bcc Ta, ferromagnetic fcc Co (lower in r²SCAN than its usual form) and α-rhombohedral B.", "r²SCAN puts the magnetic metals Cr, Fe and Co too low in energy beside many of their compounds, so one that has been made can seem unstable, most of all where that element is among its competing phases. In our tests, the formation energies of CoSb, Co₂P, Zr₂Co, HfCo₂, FeGe, FeSi and Cr₃Si lay about 0.1 to 0.2 eV per atom above measured ones, but those of Pt's alloys with Cr or Fe (CrPt₃, FePt, FePt₃ and Fe₃Pt) lay about as far below.", "r²SCAN can give a metal moments that are too large, or that the real one lacks, and can choose the wrong order."], "values": {"formation_energy_eV_per_atom": -0.594, "energy_above_hull_meV_per_atom": 20, "cohesive_energy_eV_per_atom": 6.89, "band_gap_eV": 0.0, "states_at_fermi_level_per_eV_per_atom": 0.36, "unenhanced_sommerfeld_coefficient_mJ_per_K2_per_mol_of_atoms": 0.86, "density_g_per_cm3": 12.84, "volume_Å3_per_atom": 10.81, "magnetic_order": "antiferromagnetic", "kind_of_order_is_decided_in_this_method": true, "net_moment_μB_per_formula_unit": 0.0, "formation_energy_with_spin_orbit_eV_per_atom": -0.596, "band_gap_with_spin_orbit_eV": 0.0, "states_at_fermi_level_with_spin_orbit_per_eV_per_atom": 0.37, "dimensions_of_bonding": 3, "is_polar": false, "nearest_neighbours_Å": {"Co–B": 2.09, "Ta–B": 2.39}, "neighbours": {"Ta1": "5 B (2 at 2.41, 2 at 2.43 and 1 at 2.44 Å), 7 Co at 2.58 to 2.68 Å and 3 Ta (1 at 3.08, 1 at 3.09 and 1 at 3.12 Å)", "Ta2": "5 B (2 at 2.40, 2 at 2.41 and 1 at 2.45 Å), 5 Co (2 at 2.63, 2 at 2.65 and 1 at 2.80 Å) and 7 Ta at 2.95 to 3.23 Å", "Ta3": "5 B (2 at 2.39, 2 at 2.42 and 1 at 2.48 Å), 6 Co at 2.60 to 2.88 Å and 6 Ta at 2.97 to 3.23 Å", "Co1": "4 B (2 at 2.14 and 2 at 2.24 Å), 3 Co (1 at 2.42 and 2 at 2.45 Å) and 5 Ta (4 at 2.60 and 1 at 2.68 Å) [CoB₄ tetrahedron, angles 98 to 119°]", "Co2": "4 B (2 at 2.09, 1 at 2.25 and 1 at 2.30 Å), 2 Co at 2.50 Å and 6 Ta at 2.58 to 2.80 Å [CoB₄ tetrahedron, angles 98 to 118°]", "Co3": "4 B (2 at 2.16, 1 at 2.29 and 1 at 2.33 Å), 1 Co at 2.42 Å and 7 Ta at 2.65 to 2.88 Å [CoB₄ tetrahedron, angles 95 to 118°]", "B1": "5 Co (2 at 2.14, 2 at 2.16 and 1 at 2.24 Å) and 4 Ta (2 at 2.39, 1 at 2.44 and 1 at 2.48 Å)", "B2": "3 Co (1 at 2.24, 1 at 2.25 and 1 at 2.29 Å) and 6 Ta (2 at 2.40, 2 at 2.41 and 2 at 2.42 Å)", "B3": "4 Co (2 at 2.09, 1 at 2.30 and 1 at 2.33 Å) and 5 Ta (2 at 2.41, 2 at 2.43 and 1 at 2.45 Å)"}, "lowest_mixture_of_other_formulas": [{"formula": "TaB", "space_group": "Cmcm", "share_of_atoms": 0.667, "formation_energy_eV_per_atom": -0.884, "structure_is_from": "the Materials Project"}, {"formula": "Co", "share_of_atoms": 0.333}], "energy_above_that_mixture_meV_per_atom": -4}, "structure": {"cell": {"a": 5.916, "b": 3.231, "c": 10.175, "beta": 90.61}, "sites": [["Ta", "2e", 0.0317, 0.25, 0.2102], ["Ta", "2e", 0.5332, 0.25, 0.1197], ["Ta", "2e", 0.6551, 0.25, 0.4184], ["Co", "2e", 0.0006, 0.25, 0.5906], ["Co", "2e", 0.1452, 0.25, 0.9602], ["Co", "2e", 0.6396, 0.25, 0.701], ["B", "2e", 0.2357, 0.25, 0.4195], ["B", "2e", 0.2624, 0.25, 0.7509], ["B", "2e", 0.762, 0.25, 0.9199]], "relaxed_in": "r²SCAN", "before_relaxation": {"source": "a calculated one from the Alexandria database", "space_group": "P2_1/m", "cell": {"a": 5.942, "b": 3.25, "c": 10.219, "beta": 90.56}, "sites": [["Ta", "2e", 0.0301, 0.25, 0.2105], ["Ta", "2e", 0.5312, 0.25, 0.1195], ["Ta", "2e", 0.6543, 0.25, 0.4197], ["Co", "2e", 0.0007, 0.25, 0.5917], ["Co", "2e", 0.1451, 0.25, 0.9598], ["Co", "2e", 0.6404, 0.25, 0.7006], ["B", "2e", 0.2321, 0.25, 0.4205], ["B", "2e", 0.2662, 0.25, 0.7507], ["B", "2e", 0.7627, 0.25, 0.9197]]}}, "notes_on_the_results": {"notes": ["The crystal lies 20 meV per atom above another structure of this formula, one built by analogy with a form of TaFeB, in space group P-62m. That structure has a formation energy of −0.614 eV per atom and 10.9 Å³ per atom, and is listed with 9 atoms in its primitive cell. On its own mesh of k-points, that structure's gap is zero in r²SCAN.", "Another structure of this formula, one from the Materials Project in space group Pmmn, lies 11 meV per atom below the crystal."]}, "run_times": {"relaxation_and_ground_state": ["The learned potential PET-OMat, first guess at the structure, which DFT may not use (18 atoms): 12 s on 4 vCPUs (Intel Xeon).", "r²SCAN single point (18 atoms, 60 k-points, spin-polarised): 27 s on 4 vCPUs (AMD EPYC).", "r²SCAN single point, 49 runs: from 6 s (18 atoms, 224 k-points, light settings) to 8.1 min (36 atoms, 120 k-points, spin-polarised, light settings) on 16 vCPUs, summing to 68 min.", "r²SCAN relaxation, 4 runs (spin-polarised): from 25 s (18 atoms, 192 k-points, 6 steps) to 86 s (18 atoms, 192 k-points, 5 steps) on 16 vCPUs, summing to 3.5 min.", "r²SCAN single point (18 atoms, 224 k-points, spin-polarised, light settings): 7.4 min on 16 vCPUs (Intel Xeon).", "r²SCAN single point with band energies, 2 runs (36 atoms, 224 k-points, bands at 152 k-points, spin-polarised): 2.0 to 2.2 min each on 16 vCPUs (AMD EPYC).", "r²SCAN single point with density of states (36 atoms, 60 k-points, 480-point k-mesh for the density of states, spin-polarised): 95 s on 16 vCPUs (AMD EPYC).", "r²SCAN+SOC single point with density of states (36 atoms, 60 k-points, 480-point k-mesh for the density of states): 6.3 min on 16 vCPUs (AMD EPYC).", "Together these used 24 vCPU-hours."]}}